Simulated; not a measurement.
{"reaction": "Te(vinyl)2 → Te(vinyl) + vinyl", "what": "Loss of vinyl from divinyltellurium as a radical, in the gas", "ligands": {"vinyl": "vinyl"}, "about": "Each species is calculated as one uncharged molecule in vacuum, in its lowest form found, whatever its form in a real solid, liquid or vapour. Molecules are chosen to fill series, and some have never been made.", "series": ["Loss of vinyl from M(vinyl)2 as a radical, in the gas", "Loss of X from TeX2 as a radical, in the gas", "Loss of vinyl from Te(vinyl)Z as a radical, in the gas"], "method": {"program": "The DFT code, in Gaussian basis sets, with all electrons and scalar relativity (X2C).", "structures": "Shapes, conformers and spins were searched with the learned potential OrbMol-v2. The lowest few of each spin were then relaxed in PBE0-D3(BJ), which also gave the harmonic vibrations. That used x2c-TZVPPall on C and H, and the energies' basis on other atoms.", "energies": "Single points on those structures, each with a search for lower electronic states, in x2c-TZVPPall (quadruple zeta from K on) with added diffuse functions, and with no counterpoise correction. Open shells are unrestricted, and so is a singlet where that lowers it. Each species has the spin that is lowest in ωB97M-V, which is the main method. ωB97M(2) is a double hybrid.", "CCSD(T)": "On restricted Hartree–Fock orbitals, in x2c-TZVPPall, plus MP2's change on going to x2c-QZVPPall with added diffuse functions. Hf to Hg instead have cc-pwCVTZ-PP and cc-pwCVQZ-PP, with core potentials. The valence is correlated, with any shells just under it, and the rest is frozen. It isn't extrapolated to a complete basis.", "thermal_terms": "An ideal gas at 1 bar, of rigid rotors with PBE0-D3(BJ)'s unscaled harmonic vibrations. The entropy of modes under about 100 cm⁻¹ is damped by Grimme's formula. Only one conformer counts, so entropies and free energies of floppy molecules are rough. All the methods share these terms, and the spin–orbit shift.", "charges_and_bond_orders": "Intrinsic charges and spin populations come from the DFT code's own form of intrinsic atomic orbitals, and bond orders are Wiberg–Mayer indices in similar orbitals.", "spin_orbit_coupling": "Its shift is that of self-consistent two-component PBE0, in a triple-zeta basis with spin–orbit core potentials on heavy atoms. A light degenerate radical has its first-order lowering instead, and a free F, Cl or Br atom has its hydride's shift plus that lowering (an atom's from the DFT code's built-in PBE atom)."}, "check_against_measurements": "This reaction counts as unchecked, as the check had too few cases like it. On 36 measured main-group bond enthalpies (nearly all to H, halogens or alkyls, and none of them to Ga or In), ωB97M-V is off by a mean of 10 kJ/mol (3.1%), and passes the marks that were set beforehand.", "check_of_the_search": "Of 139 random reactions that were searched again, with 2.5 times the effort and other random starts, 0 of 263 species and 2 of 32 saddles came out over 4 kJ/mol lower. The largest fall in a barrier was 41 kJ/mol (13%). The reaction enthalpies moved by a mean of 0.1 kJ/mol (0.04%). That leaves out 1 whose repeat hadn't ended.", "products_less_reactants": {"enthalpy_at_298_K_kJ_per_mol": {"ωB97M-V": 252.6, "PBE0-D3(BJ)": 254.2, "r²SCAN-D4": 239.0, "ωB97M(2)": 262.9, "CCSD(T)": 258.6}, "agreement": "The 5 values agree on its sign. They span 24 kJ/mol, or 9% of ωB97M-V's.", "its_parts_kJ_per_mol": {"ωB97M-V electronic energy": 283.0, "spin–orbit shift": -17.2, "PBE0-D3(BJ) zero-point energy": -16.1, "heating to 298 K": 2.8}, "PBE0-D3(BJ)_entropy_at_298_K_J_per_mol_K": 168, "ωB97M-V_Gibbs_energy_at_1_bar_kJ_per_mol": {"298 K": 202, "500 K": 167, "700 K": 133}, "D3(BJ)_dispersion's_part_of_PBE0's_value_kJ_per_mol": 10.1}, "the_broken_bond_in_PBE0-D3(BJ)": {"ligand": "vinyl", "distances_Å": {"Te–C": 2.09}, "bond_order": 1.01, "relaxed_force_constant_N_per_m": 241, "ligand's_intrinsic_charge_e": -0.21, "ligand's_Bader_charge_e": -0.3, "electronic_energy_to_part_the_unrelaxed_fragments_kJ_per_mol": 298, "their_relaxation_afterwards_kJ_per_mol": {"the rest": -1, "the ligand": -13}}, "ceilings_on_the_rate": {"method": "A rough ceiling, as no path was searched: the equilibrium constant, times the rate at which the two products would rejoin if every collision of hard spheres 5 Å across did so, and at most kT/h. A barrier to rejoining, a change of spin or the need to line up makes the real rate lower, perhaps by powers of ten. It's the forward rate alone, in the high-pressure limit, so a small molecule at a reactor's pressure can be far slower, and a surface far faster. The rates aren't checked against measurements, and an error of 10 kJ/mol changes one 8-fold at 300 °C. The methods share their entropies, whose error can be tenfold too, and isn't in the spread.", "200 °C": {"log10_of_the_rate_per_s": {"ωB97M-V": -9.1, "PBE0-D3(BJ)": -9.3, "r²SCAN-D4": -7.6, "ωB97M(2)": -10.2, "CCSD(T)": -9.8}, "spread_across_methods_in_powers_of_ten": 2.6, "in_ωB97M-V": {"set_by": "the products' parting", "ΔH_kJ_per_mol": 252, "log10_of_the_prefactor_of_exp(−ΔH/RT)_per_s": 18.7}}, "300 °C": {"log10_of_the_rate_per_s": {"ωB97M-V": -4.2, "PBE0-D3(BJ)": -4.4, "r²SCAN-D4": -3.0, "ωB97M(2)": -5.2, "CCSD(T)": -4.8}, "spread_across_methods_in_powers_of_ten": 2.2, "in_ωB97M-V": {"set_by": "the products' parting", "ΔH_kJ_per_mol": 251, "log10_of_the_prefactor_of_exp(−ΔH/RT)_per_s": 18.6}}, "400 °C": {"log10_of_the_rate_per_s": {"ωB97M-V": -0.8, "PBE0-D3(BJ)": -1.0, "r²SCAN-D4": 0.2, "ωB97M(2)": -1.6, "CCSD(T)": -1.3}, "spread_across_methods_in_powers_of_ten": 1.9, "in_ωB97M-V": {"set_by": "the products' parting", "ΔH_kJ_per_mol": 250, "log10_of_the_prefactor_of_exp(−ΔH/RT)_per_s": 18.5}}}, "species": [{"species": "Te(vinyl)2", "name": "divinyltellurium", "formula": "C4H6Te", "spin": "singlet", "starts_relaxed": {"by the learned potential": 32, "by DFT, until clearly higher": 3}, "in_PBE0-D3(BJ)": {"bonds_to_the_centre": [{"ligand": "vinyl", "count": 2, "distances_Å": {"Te–C": 2.088}, "bond_order": 1.01, "relaxed_force_constant_N_per_m": 246, "ligand's_intrinsic_charge_e": -0.19}], "angles_degrees": {"C–Te–C": [95]}, "centre's_charge_e": {"intrinsic": 0.4, "Bader": 0.57}, "dipole_moment_D": 0.78, "highest_filled_level_eV": -5.84, "orbital_gap_eV": 5.03, "zero_point_energy_kJ_per_mol": 220.3, "entropy_at_298_K_J_per_mol_K": 357, "strongest_harmonic_infrared_bands_[cm⁻¹,km/mol]": [[936, 31], [963, 29], [1004, 43], [1259, 28], [1650, 28]], "atoms_Å": "Te 0.000 0.000 0.000; C 2.922 -0.287 0.758; C 1.672 -0.418 1.179; H 3.167 0.131 -0.211; H 3.753 -0.603 1.382; H 1.444 -0.827 2.158; C -0.547 1.464 2.632; C -1.060 0.986 1.507; H -1.186 1.933 3.372; H 0.512 1.412 2.858; H -2.122 1.065 1.300"}}, {"species": "Te(vinyl)", "name": "vinyltellurium", "formula": "C2H3Te", "spin": "doublet", "⟨S²⟩_in_ωB97M-V": 0.762, "starts_relaxed": {"by the learned potential": 24, "by DFT, until clearly higher": 3}, "in_PBE0-D3(BJ)": {"bonds_to_the_centre": [{"ligand": "vinyl", "count": 1, "distances_Å": {"Te–C": 2.071}, "bond_order": 1.1, "relaxed_force_constant_N_per_m": 253, "ligand's_intrinsic_charge_e": -0.13}], "centre's_charge_e": {"intrinsic": 0.13, "Bader": 0.24}, "centre's_intrinsic_spin_population": 0.9, "dipole_moment_D": 1.51, "highest_filled_level_eV": -6.0, "orbital_gap_eV": 2.2, "zero_point_energy_kJ_per_mol": 108.1, "entropy_at_298_K_J_per_mol_K": 291, "strongest_harmonic_infrared_bands_[cm⁻¹,km/mol]": [[983, 13], [998, 38], [1273, 16], [1396, 15], [3134, 9]], "atoms_Å": "Te 0.000 0.000 0.000; C -1.188 -0.347 -2.745; C -0.624 0.524 -1.904; H -1.504 -0.040 -3.738; H -1.349 -1.382 -2.468; H -0.474 1.555 -2.204"}}, {"species": "vinyl", "name": "vinyl radical", "formula": "C2H3", "smiles": "[CH]=C", "spin": "doublet", "⟨S²⟩_in_ωB97M-V": 0.762}], "run_times": ["search over shapes, conformers and spins, with the learned potential OrbMol-v2, 3 runs (5 to 11 atoms): 14 to 178 s each on 4 vCPUs (AMD EPYC, Intel Xeon).", "PBE0-D3(BJ) relaxations and vibrations, in the DFT code, 3 runs (5 to 11 atoms): 19 to 137 s each on 4 vCPUs (AMD EPYC).", "single points in four functionals, with PBE0's charges and bond orders, in the DFT code, 3 runs (5 to 11 atoms): 16 to 66 s each on 4 vCPUs (AMD EPYC).", "PBE0 single points without and with spin–orbit coupling, in the DFT code, 3 runs (5 to 11 atoms): 5 to 17 s each on 4 vCPUs (AMD EPYC).", "CCSD(T) in a triple-zeta basis, and MP2 in a quadruple-zeta one, in the DFT code (11 atoms): 44 s on 16 vCPUs (AMD EPYC).", "CCSD(T) in a triple-zeta basis, and MP2 in a quadruple-zeta one, in the DFT code (6 atoms): 75 s on 8 vCPUs (AMD EPYC).", "CCSD(T) in a triple-zeta basis, and MP2 in a quadruple-zeta one, in the DFT code (5 atoms): 8 s on 4 vCPUs (AMD EPYC).", "PBE0-D3(BJ) single points of the two unrelaxed fragments, in the DFT code (6 atoms): 7 s on 4 vCPUs (AMD EPYC)."]}